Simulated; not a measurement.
{"formula": "NbP3O9", "space_group": "Cc", "property": "electric field gradients and quadrupole couplings", "method": {"name": "r²SCAN", "program": "dft", "known_error": "In our tests on 74 crystals, none a known magnet or with a U, 83 quadrupole couplings lay typically 10% from the measured ones, but small ones can be far off, and in four salts with nearly degenerate d orbitals Fe's Mössbauer splittings were mostly 1.6 to 3 times too large."}, "notes": ["The gradients are for atoms at rest. Vzz is the tensor's principal value of largest size. A coupling is the size of eQVzz/h, for the isotope's tabulated quadrupole moment Q (Stone, IAEA, INDC(NDS)-0833, 2021). A site's number counts its element's sites in the structure's order.", "The gradients are those of the magnetic state, whose order, uneven filling of the orbitals or slight distortion can give a site a gradient or an asymmetry that the structure's symmetry forbids. Where it makes a site's atoms differ, the largest is given. An NQR line leaves out the hyperfine field of that order, which would split it.", "The remaining notes are on the crystal's structure and ground state.", "r²SCAN can choose the wrong magnetic order, or give one to a crystal that really has none."], "caution": "Some of these results are doubtful; see the notes after them.", "structure": {"cell": {"a": 13.776, "b": 6.635, "c": 9.736, "beta": 127.55}, "sites": [["Nb", "4a", 0, 0.2377, 0], ["P", "4a", 0.1443, 0.4126, 0.8256], ["P", "4a", 0.2569, 0.0681, 0.7661], ["P", "4a", 0.3553, 0.3983, 0.6715], ["O", "4a", 0.045, 0.339, 0.8303], ["O", "4a", 0.1085, 0.479, 0.1658], ["O", "4a", 0.1398, 0.0159, 0.1109], ["O", "4a", 0.2347, 0.2325, 0.863], ["O", "4a", 0.2323, 0.4437, 0.4853], ["O", "4a", 0.3239, 0.1809, 0.7022], ["O", "4a", 0.346, 0.0771, 0.4025], ["O", "4a", 0.3697, 0.462, 0.3032], ["O", "4a", 0.461, 0.3802, 0.668]], "relaxed_in": "r²SCAN", "starting_structure": "a calculated one from the Alexandria database"}, "values": {"sites": {"Nb": {"Vzz_1e21_V_per_m2": -13.2, "asymmetry": 0.16, "Vzz_axis": "at 69° to its shortest bond (to O)", "isotope": "93Nb", "quadrupole_coupling_size_MHz": 102, "highest_NQR_line_MHz": 16.9}, "P1": {"Vzz_1e21_V_per_m2": -7.21, "asymmetry": 0.56}, "P2": {"Vzz_1e21_V_per_m2": -6.09, "asymmetry": 0.81}, "P3": {"Vzz_1e21_V_per_m2": -6.84, "asymmetry": 0.52}, "O1": {"Vzz_1e21_V_per_m2": 9.41, "asymmetry": 0.06, "isotope": "17O", "quadrupole_coupling_size_MHz": 5.83, "highest_NQR_line_MHz": 1.75}, "O2": {"Vzz_1e21_V_per_m2": 9.49, "asymmetry": 0.19, "isotope": "17O", "quadrupole_coupling_size_MHz": 5.87, "highest_NQR_line_MHz": 1.75}, "O3": {"Vzz_1e21_V_per_m2": 9.54, "asymmetry": 0.21, "isotope": "17O", "quadrupole_coupling_size_MHz": 5.91, "highest_NQR_line_MHz": 1.76}, "O4": {"Vzz_1e21_V_per_m2": 14.6, "asymmetry": 0.29, "isotope": "17O", "quadrupole_coupling_size_MHz": 9.03, "highest_NQR_line_MHz": 2.67}, "O5": {"Vzz_1e21_V_per_m2": 15.4, "asymmetry": 0.22, "isotope": "17O", "quadrupole_coupling_size_MHz": 9.51, "highest_NQR_line_MHz": 2.82}, "O6": {"Vzz_1e21_V_per_m2": 14.6, "asymmetry": 0.3, "isotope": "17O", "quadrupole_coupling_size_MHz": 9.02, "highest_NQR_line_MHz": 2.66}, "O7": {"Vzz_1e21_V_per_m2": 9.57, "asymmetry": 0.08, "isotope": "17O", "quadrupole_coupling_size_MHz": 5.92, "highest_NQR_line_MHz": 1.77}, "O8": {"Vzz_1e21_V_per_m2": 9.31, "asymmetry": 0.11, "isotope": "17O", "quadrupole_coupling_size_MHz": 5.76, "highest_NQR_line_MHz": 1.72}, "O9": {"Vzz_1e21_V_per_m2": 9.23, "asymmetry": 0.06, "isotope": "17O", "quadrupole_coupling_size_MHz": 5.71, "highest_NQR_line_MHz": 1.71}}}, "ground_state": {"method": "r²SCAN", "program": "dft", "energy_above_hull_meV_per_atom": 76, "magnetic_order": "ferromagnetic", "kind_of_order_is_decided_in_this_method": false}, "notes_on_the_results": {"notes": ["By Löwdin's projections, Nb's d orbitals hold 3.29 electrons, and dxy + dx²−y² − (dxz + dyz)/2 − dz² is −0.70, with z along the axis of Vzz. These counts move charge from anions to cations, so they compare only between sites with like neighbours, and to about 0.03 electron. A positive imbalance makes Vzz more positive, but uneven p orbitals, which aren't counted, often outweigh it.", "Where the asymmetry is near 1, Vzz's sign and axis say little.", "The remaining notes are on the crystal's structure and ground state.", "The magnetic order is undecided, since the lowest states are too close to rank with confidence.", "The gap depends on the order: in r²SCAN and on the same k-points, another state, with opposed spins and no net moment, has a gap that is 0.08 eV wider.", "Without a U, the gap in r²SCAN of a compound with moments on an open d shell can be several times too narrow."]}, "run_times": {"this_property": ["r²SCAN single point with electric field gradients (26 atoms, 144 k-points, spin-polarised): 63 s on 16 vCPUs (AMD EPYC).", "r²SCAN single point (26 atoms, 144 k-points, spin-polarised): 74 s on 16 vCPUs (AMD EPYC).", "Together these used 37 vCPU-minutes."]}}